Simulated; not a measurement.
{"formula": "K2NaCa2TiSi7O19(OH)", "space_group": "P-1", "property": "orbital make-up of the electronic states", "method": {"name": "r²SCAN, with Löwdin's projections of the states", "program": "our DFT code", "known_error": "In our tests on 61 crystals, our DFT code and VASP agreed within 0.05 eV on a centre and 1 point on a share nine times in ten, but another choice of orbitals often changes a share by 10 to 60% of itself, and typically moves a centre by 0.1 eV, or by 0.3 for an early metal's d and 0.7 for a metal's p."}, "notes": ["Our DFT code projects the states on free atoms' orbitals, made orthogonal by Löwdin's method, and our own script averages over energy, so counts and shares are approximate.", "A shell's centre is the mean energy of the middle 80% of its filled states, over all its element's atoms, and its marks are the means around their 10% and 90% points. Its count includes its share of the bonds, so a formally empty shell has one too.", "What a shell has below the lowest energy that is counted, as in the 2s bands of N, O and F, is left out, so its count can be short.", "Energies are from the valence-band top, and states are counted down to −12 eV, or −17 for K 3p. A shell may have gaps between its marks, so its centre is a mean and needn't be a level. Weight in a distant band can pull a mark far out, and the centre too.", "The shares of the highest filled and the lowest empty state are means over any states that are degenerate with them. Those within 0.3 eV can differ, since a flatter band nearby can outweigh that state.", "The rest of the states lies in shells that aren't named, such as most elements' outer s, or in no orbital, as between the atoms. Most metals' empty p shells aren't projected on, so their neighbours' counts and shares take in part of that weight.", "The empty d shell of Ca is projected on for the shares, and not for the counts.", "The d shell of Ca is wide enough to take in part of the neighbours' states, so its weight in the filled states can be too high.", "The remaining notes are on the crystal's structure and ground state.", "In a wide-gap oxide of Ti, V, Nb, Ta, Mo or W, the gap in r²SCAN is typically 0 to 15% below the measured edge of absorption, by our tests."], "structure": {"cell": {"a": 7.067, "b": 10.408, "c": 12.172, "alpha": 92.67, "beta": 90.61, "gamma": 99.13}, "sites": [["K", "2i", 0.218, 0.3361, 0.0982], ["K", "2i", 0.2733, 0.5513, 0.6514], ["Na", "2i", 0.3893, 0.0219, 0.8909], ["Ca", "2i", 0.0886, 0.8795, 0.4069], ["Ca", "2i", 0.4096, 0.1247, 0.5799], ["Ti", "2i", 0.1022, 0.9863, 0.0999], ["H", "2i", 0.2993, 0.7409, 0.8284], ["Si", "2i", 0.0039, 0.3163, 0.8181], ["Si", "2i", 0.1259, 0.8695, 0.6916], ["Si", "2i", 0.1965, 0.3159, 0.4156], ["Si", "2i", 0.2659, 0.6029, 0.3508], ["Si", "2i", 0.2805, 0.7244, 0.0094], ["Si", "2i", 0.4239, 0.1284, 0.2992], ["Si", "2i", 0.4323, 0.31, 0.8137], ["O", "2i", 0.0039, 0.7242, 0.656], ["O", "2i", 0.0503, 0.9194, 0.8067], ["O", "2i", 0.0585, 0.8349, 0.2144], ["O", "2i", 0.068, 0.5933, 0.2766], ["O", "2i", 0.0895, 0.6439, 0.0651], ["O", "2i", 0.1181, 0.0986, 0.986], ["O", "2i", 0.126, 0.9659, 0.5932], ["O", "2i", 0.1876, 0.2574, 0.5336], ["O", "2i", 0.2324, 0.368, 0.8307], ["O", "2i", 0.239, 0.475, 0.4256], ["O", "2i", 0.27, 0.6725, 0.8805], ["O", "2i", 0.2894, 0.8785, 0.0271], ["O", "2i", 0.3046, 0.7317, 0.4276], ["O", "2i", 0.3348, 0.0826, 0.1799], ["O", "2i", 0.3419, 0.836, 0.7172], ["O", "2i", 0.3672, 0.2721, 0.3381], ["O", "2i", 0.3778, 0.0299, 0.3962], ["O", "2i", 0.4093, 0.1678, 0.7613], ["O", "2i", 0.4379, 0.5836, 0.2641], ["O", "2i", 0.4679, 0.6737, 0.0627]], "relaxed_in": "r²SCAN", "starting_structure": "a measured one from the Crystallography Open Database"}, "values": {"filled_shells": {"K 3p": {"electrons_per_atom": 6.0, "centre_eV": -11.46, "lower_mark_eV": -11.7, "upper_mark_eV": -11.3}, "Ti 3d": {"electrons_per_atom": 1.9, "centre_eV": -2.59, "lower_mark_eV": -4.5, "upper_mark_eV": -1.0}, "H 1s": {"electrons_per_atom": 0.3, "centre_eV": -6.72, "lower_mark_eV": -8.1, "upper_mark_eV": -5.0}, "Si 3p": {"electrons_per_atom": 0.9, "centre_eV": -4.43, "lower_mark_eV": -7.2, "upper_mark_eV": -1.7}, "O 2p": {"electrons_per_atom": 5.2, "centre_eV": -2.5, "lower_mark_eV": -6.0, "upper_mark_eV": -0.5}}, "shares_within_0.3_eV_of_the_valence_band_top_percent": {"O 2p": 95, "Si 3p": 1, "Ti 3d": 1, "Ca 3d": 1, "the rest": 2}, "shares_within_0.3_eV_of_the_conduction_band_bottom_percent": {"Ti 3d": 85, "O 2p": 11, "Si 3p": 1, "the rest": 2}, "shares_of_the_highest_filled_state_percent": {"O 2p": 97, "Ti 3d": 1, "Si 3p": 1, "the rest": 1}, "shares_of_the_lowest_empty_state_percent": {"Ti 3d": 87, "O 2p": 10, "Si 3p": 2, "the rest": 2}}, "ground_state": {"method": "r²SCAN", "program": "our DFT code", "energy_above_hull_meV_per_atom": 0, "magnetic_order": "none"}, "notes_on_the_results": {"notes": ["The highest energy at which K 3p holds most of the states is −11.27 eV, and the next band begins 2.20 eV above that."]}, "run_times": {"this_property": ["Our DFT code, r²SCAN single point with density of states, 2 runs (68 atoms, 36 k-points, 240-point k-mesh for the density of states): 9.7 to 13 min each on 16 vCPUs.", "Of these, the runs added for the analysis of the shells (methods run: r²SCAN) used 3.4 vCPU-hours.", "Of these, the runs added for the analysis of the band edges (methods run: r²SCAN) used 2.6 vCPU-hours.", "A calculation may also rest on runs that weren't added for it."]}}